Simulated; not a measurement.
{"formula": "MgTaV2O6", "space_group": "P1", "property": "effective masses", "method": {"name": "r²SCAN+U without spin–orbit coupling or phonons, as the bare bands' conductivity masses, averaged over each edge's carriers at 300 K", "program": "The DFT code and BoltzTraP2 26.3.1"}, "notes": ["A carrier's mass is the harmonic mean over directions.", "The distance to the next band is the least at one k-point, among the states within 0.1 eV of the edge.", "The moments are held in their order, which a real crystal may have lost at 300 K. Another order, even of nearly the same energy, can halve or double a heavy mass.", "Values are capped at 50 mₑ. A heavier mass is only rough, and the interpolation's noise can make it far too light.", "These masses can depend strongly on the U, and with the same U two codes differed by a quarter in one of our tests. Real carriers in such a crystal may hop as small polarons, which are left out.", "The remaining notes are on the crystal's structure and ground state.", "In our tests on oxides, the gap in r²SCAN with a U missed measured ones by 0.5 eV on average, and was about as often too wide as too narrow.", "r²SCAN+U can choose the wrong magnetic order, or give one to a crystal that really has none.", "With a U, an order of the d orbitals can distort a crystal far more than it really does."], "caution": "Some of these results are doubtful; see the notes after them.", "values": {"electron_mass_mₑ": 21, "electron_masses_by_direction_mₑ": {"at 17° from [01−1]": 9.9, "at 17° from c": 28, "normal to the bc plane": "over 50"}, "electron_density_of_states_mass_mₑ": 17, "effective_density_of_conduction_states_at_300_K_per_cm3": 1.8e+21, "distance_to_the_next_conduction_band_of_its_spin_eV": 0.93, "hole_mass_mₑ": 11, "hole_masses_by_direction_mₑ": {"at 3° from c": 4.3, "at 7° from the normal to the bc plane": 26, "at 27° from the normal to the ac plane": "over 50"}, "hole_density_of_states_mass_mₑ": 12, "effective_density_of_valence_states_at_300_K_per_cm3": 1.1e+21, "distance_to_the_next_valence_band_of_its_spin_eV": 0.05}, "structure": {"cell": {"a": 5.128, "b": 5.149, "c": 5.522, "alpha": 62.7, "beta": 89.69, "gamma": 60.25}, "sites": [["Mg", "1a", 0, 0, 0], ["Ta", "1a", 0.502, 0.9885, 0.5125], ["V", "1a", 0.2045, 0.5867, 0.6146], ["V", "1a", 0.7043, 0.5929, 0.1075], ["O", "1a", 0.121, 0.0919, 0.3179], ["O", "1a", 0.3077, 0.0791, 0.8108], ["O", "1a", 0.4287, 0.455, 0.3192], ["O", "1a", 0.6128, 0.4913, 0.8163], ["O", "1a", 0.7902, 0.785, 0.3194], ["O", "1a", 0.897, 0.7876, 0.8185]], "relaxed_in": "r²SCAN+U (U = 1 eV on V)", "starting_structure": "a calculated one from the Alexandria database"}, "ground_state": {"method": "r²SCAN+U", "program": "dft", "energy_above_hull_meV_per_atom": 32, "magnetic_order": "antiferromagnetic"}, "notes_on_the_results": {"notes": ["Electrons: 9.89 mₑ at 17° from [01−1], 28.1 at 17° from c and 250 normal to the bc plane, with a harmonic mean of 21.3. Their density-of-states mass, with all bands and valleys, is 17.2 mₑ. At the edge's own wavevector, the next band of its spin lies 1.08 eV higher. Among the states within 0.1 eV of the edge, that vertical distance falls to about 0.93 eV.", "Holes: 4.31 mₑ at 3° from c, 25.7 at 7° from the normal to the bc plane and 130 at 27° from the normal to the ac plane, with a harmonic mean of 10.8. Their density-of-states mass, with all bands and valleys, is 12.4 mₑ. At the edge's own wavevector, the next band of its spin lies 0.09 eV lower. Among the states within 0.1 eV of the edge, that vertical distance falls to about 0.05 eV.", "The gap of these bands, 0.58 eV, is well under HSE06's, 1.46, but HSE06 can overstate the gaps of such compounds, so either may be the nearer.", "The real crystal may be a metal, without these band edges.", "The magnetic cell is twice as large as the crystal's primitive cell. That folds the bands, so the next band can be the same one, brought from another wavevector.", "The remaining notes are on the crystal's structure and ground state.", "The crystal's relaxation began in space group R3 with 10 atoms in the primitive cell, and didn't keep that symmetry.", "Against the structure on which the magnetic orders were first compared, the lowest one's relaxation strains the crystal by up to 1.1%."], "on_the_method": {"known_error": "We have no test on magnets or on bands as narrow as its electrons' and holes', whose masses depend strongly on the functional and the U, and whose real carriers often hop as small polarons."}}, "run_times": {"this_property": ["r²SCAN+U single point with band energies, 5 runs (20 atoms, 256 k-points, spin-polarised): from 35 s (bands at 1 k-point) to 2.1 min (bands at 320 k-points) on 16 vCPUs (AMD EPYC), summing to 6.3 min.", "BoltzTraP2, band interpolation and Boltzmann transport (20 atoms, 8 bands, 391 irreducible k-points): 6 s on 4 vCPUs (AMD EPYC).", "Together these used 1.7 vCPU-hours."]}}